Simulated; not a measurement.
{"formula": "SrYPdSe3", "space_group": "Cmcm", "property": "orbital make-up of the electronic states", "method": {"name": "r²SCAN, with Löwdin's projections of the states", "program": "our DFT code", "known_error": "In our tests on 61 crystals, our DFT code and VASP agreed within 0.05 eV on a centre and 1 point on a share nine times in ten, but another choice of orbitals often changes a share by 10 to 60% of itself, and typically moves a centre by 0.1 eV, or by 0.3 for an early metal's d and 0.7 for a metal's p."}, "notes": ["Our DFT code projects the states on free atoms' orbitals, made orthogonal by Löwdin's method, and our own script averages over energy, so counts and shares are approximate.", "A shell's centre is the mean energy of the middle 80% of its filled states, over all its element's atoms, and its marks are the means around their 10% and 90% points. Its count includes its share of the bonds, so a formally empty shell has one too.", "Energies are from the Fermi level, and states are counted down to −12 eV, or −17 for Y 4d and Se 4p. A shell may have gaps between its marks, so its centre is a mean and needn't be a level. Weight in a distant band can pull a mark far out, and the centre too.", "Densities of states are of both spins, and are converged to about 5%, except beside narrow peaks and in dips. Those at the Fermi level are averaged over about 0.1 eV, so beside a steep edge they take in its tail.", "The rest of the states lies in shells that aren't named, such as most elements' outer s, or in no orbital, as between the atoms. Most metals' empty p shells aren't projected on, so their neighbours' counts and shares take in part of that weight.", "The empty d shell of Sr is projected on for the shares, and not for the counts.", "The d shells of Sr and Y are wide enough to take in part of the neighbours' states, so their weight in the filled states and at the Fermi level can be too high.", "These states are calculated without spin–orbit coupling, which would split Se 4p."], "structure": {"cell": {"a": 4.047, "b": 13.97, "c": 10.51}, "sites": [["Sr", "4c", 0, 0.2431, 0.25], ["Y", "4a", 0, 0, 0], ["Pd", "4c", 0, 0.5209, 0.25], ["Se", "4c", 0, 0.914, 0.25], ["Se", "8f", 0, 0.3594, 0.5623]], "relaxed_in": "r²SCAN", "starting_structure": "a calculated one from the Open Quantum Materials Database"}, "values": {"filled_shells": {"Y 4d": {"electrons_per_atom": 1.9, "centre_eV": null, "lower_mark_eV": null, "upper_mark_eV": -0.8}, "Pd 4d": {"electrons_per_atom": 9.2, "centre_eV": -2.42, "lower_mark_eV": -4.2, "upper_mark_eV": -0.5}, "Se 4p": {"electrons_per_atom": 4.8, "centre_eV": -2.77, "lower_mark_eV": -4.5, "upper_mark_eV": -0.7}}, "states_at_the_fermi_level_per_eV_per_atom": 0.64, "mean_states_per_eV_per_atom_in_ranges_from_the_fermi_level": {"−1.5 to 0 eV": 0.76, "−0.3 to 0 eV": 0.76, "0 to 0.3 eV": 0.4, "0 to 1.5 eV": 0.11}, "shares_at_the_fermi_level_percent": {"Se 4p": 50, "Pd 4d": 38, "Y 4d": 5, "Sr 4d": 3, "the rest": 3}, "states_at_the_fermi_level_per_eV_per_atom_of_its_element": {"Sr 4d": 0.11, "Y 4d": 0.21, "Pd 4d": 1.47, "Se 4p": 0.64}}, "ground_state": {"method": "r²SCAN", "program": "our DFT code", "energy_above_hull_meV_per_atom": 92, "magnetic_order": "none"}, "notes_on_the_results": {"notes": ["Part of Y 4d lies far down, among the s bands, which pull its lower mark down to −10.5 eV, and can pull its centre too, which comes out at −3.18 eV, so neither is given as a value.", "Within 1.5 eV of the Fermi level the density of states, per eV and atom and averaged over about 0.1 eV, is highest (1.15) at −1.45 eV. It stays above half of that from −2.48 to −1.07 eV, which reaches beyond those 1.5 eV. Within 1.5 eV of the Fermi level it is lowest (0.000) at +1.20 eV."]}, "run_times": {"this_property": ["Our DFT code, r²SCAN single point with density of states, 2 runs (12 atoms, 324 k-points, 2,023-point k-mesh for the density of states): 99 s to 1.9 min each on 16 vCPUs (Intel Xeon).", "Of these, the runs added for the analysis of the shells (methods run: r²SCAN) used 31 vCPU-minutes.", "Of these, the runs added for the analysis of the Fermi level (methods run: r²SCAN) used 26 vCPU-minutes.", "A calculation may also rest on runs that weren't added for it."]}}